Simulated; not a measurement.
{"material": "Pt₂Ga₃ on AlN(10-10)", "family": "contacts to nitride semiconductors", "design": {"semiconductor": "AlN", "face": "(10-10)", "contact": "Pt2Ga3"}, "name": "Pt₂Ga₃ on AlN(10-10)", "semiconductor": "AlN", "semiconductor_face": "(10-10)", "contact": "Pt2Ga3", "contact_structure": "relaxed from COD 7221119", "contact_space_group": "P-3m1", "spin": "none, so any magnetic order is left out", "terminating_element": null, "segregated_element": null, "method": "Periodic cells of alternating semiconductor and contact, each with two interfaces and its own orientation of the contact, which takes the strain. The learned potential PET-MAD chose each cell's endings and arrangement. Our DFT code then relaxed all but the semiconductor's middle in r²SCAN (PAW, 480 eV). A barrier joins r²SCAN's Fermi level to the bulk's HSE06 band edges through the electrostatic potential in that middle, with spin–orbit coupling in the valence edge. It and the interface energy are means of the cell's two interfaces. The interface energy is against the bulk semiconductor and the strained contact, whose strain energy is the learned potential's, at the chemical potentials given, which are in the middle of any range that is left free, and against the pure element for any added atoms. That with no reservoir has each cell at the potentials that favour it least, of those that the two crystals allow. A relaxation has settled once its forces are under 0.12 eV/Å and the next step promises under 0.03 eV, or once they are under 0.35 eV/Å and two steps have gained under 0.03 eV.", "check_against_measurements": {"summary": "This method failed its comparison with measurements on such contacts. Against published electron barriers of 13 contacts on GaN and AlN, it was 1.16 eV off (root mean square), though studies of n-type and p-type layers differ by more than that among themselves. Within one study, the difference between two contacts was 1.00 eV off, which is worse than the 0.42 eV of predicting none. AlGaN₂, BN, most compounds and interface energies are unchecked. That comparison came before the search was made to favour stoichiometric faces, and a rerun of most of its cases was still worse than predicting none. The calculated gaps of GaN and AlN are 3.15 and 5.61 eV, against a measured 3.43 (Liu et al., MRS Proceedings) and 6.02 (Physical Review B 82, 075208, 2010). So these values are this method's, and aren't known to be a real contact's.", "properties": {}}, "notes": ["with one cell, the barrier is that of the arrangement found, and another search could give a different one", "every interface is clean and at 0 K; the search lets the outer 3 to 4 Å of each crystal mix, which for a reactive metal can take up most or all of the contact, as that may be only 11 Å thick", "the search is short and can miss the lowest arrangement, and the barriers have no image lowering or band bending", "the k-mesh is shifted to leave out the zone's centre, so states at a band's very edge aren't sampled; a negative barrier means that the Fermi level lies in the band, and its size is rough", "VASP supplied the band edges' small steps from the k-mesh to the true extrema, and the spin–orbit shift", "in choosing the cells, any more or less N than a stoichiometric face has was priced at whichever end of the semiconductor's range of chemical potentials favours it least"], "electron_barrier_eV": 2.94, "hole_barrier_eV": 2.67, "hse06_band_gap_eV": 5.61, "interface_energy_J_per_m2": 1.53, "interface_energy_with_no_reservoir_J_per_m2": 1.6, "values_are": "means over the cells", "cells_without_a_result": 0, "barrier_standard_error_eV": 0.27, "barrier_standard_error_is": "from the 0.27 eV by which such a contact's cells usually scatter", "chemical_potentials_against_the_elements_eV": {"Al": -1.63, "N": -1.63, "Pt": -0.8, "Ga": -0.54}, "cells": [{"contact_face": "(10-10)", "contact_strains_percent": [-2.5, -5.1], "area_angstrom2": 61.8, "formula": "Al72Ga35N72Pt24", "electron_barrier_eV": 2.94, "hole_barrier_eV": 2.67, "interface_energy_J_per_m2": 1.53, "rough_electron_barriers_at_the_semiconductors_upper_and_lower_faces_from_the_field_in_its_middle_eV": [2.79, 3.09], "k_mesh": [6, 2, 1], "largest_force_eV_per_angstrom": 0.07, "relaxation_settled": true, "thickest_mixed_layer_angstrom": 0.0, "contact_atoms": 59, "contact_atoms_over_3.6_angstrom_from_the_semiconductors": 42, "structure_from_the_learned_potential": {"lattice_angstrom": [[0.0, 4.974, 0.0], [-12.424, 0.0, 0.0], [4.688, 0.418, 40.157]], "species": ["Pt", "Pt", "Pt", "Ga", "Ga", "Ga", "Pt", "Pt", "Pt", "Ga", "Ga", "Ga", "Ga", "Al", "N", "Al", "Al", "Al", "N", "N", "N", "N", "N", "Al", "Al", "N", "N", "Al", "Al", "Al", "Al", "N", "N", "Al", "Al", "N", "N", "N", "N", "N", "Al", "Al", "Al", "N", "Al", "Al", "N", "Al", "N", "Al", "N", "Al", "N", "Al", "N", "Al", "N", "Al", "N", "Al", "N", "Al", "N", "Al", "N", "Al", "N", "Al", "N", "Al", "N", "Al", "N", "Al", "N", "Al", "N", "Al", "N", "Al", "N", "Al", "N", "Al", "N", "Al", "N", "Al", "N", "Al", "N", "Al", "N", "Al", "N", "Al", "N", "Al", "N", "Al", "N", "Al", "N", "Al", "N", "Al", "N", "Al", "N", "Al", "N", "Al", "N", "Al", "N", "Al", "N", "Al", "N", "Al", "N", "Al", "N", "Al", "N", "Al", "Al", "Al", "N", "Al", "N", "N", "N", "N", "N", "Al", "Al", "N", "N", "Al", "Al", "Al", "Al", "N", "N", "Al", "Al", "N", "N", "N", "N", "N", "Al", "Al", "Al", "N", "Al", "Ga", "Ga", "Ga", "Ga", "Pt", "Pt", "Pt", "Ga", "Ga", "Pt", "Pt", "Pt", "Ga", "Ga", "Ga", "Ga", "Ga", "Ga", "Ga", "Pt", "Pt", "Pt", "Pt", "Pt", "Pt", "Ga", "Ga", "Ga", "Ga", "Ga", "Ga", "Ga", "Ga", "Ga", "Pt", "Pt", "Pt", "Pt", "Pt", "Pt", "Ga", "Ga", "Ga", "Ga", "Ga", "Ga"], "cartesian_positions_angstrom": [[-3.104, 1.958, -15.225], [-7.289, 2.09, -14.893], [-11.35, 2.091, -14.894], [-7.186, 4.528, -14.759], [-11.449, 4.53, -14.751], [-3.106, 4.353, -14.659], [-9.316, 0.418, -13.772], [-1.108, 0.496, -13.51], [-5.109, 0.498, -13.512], [-9.32, 2.902, -13.246], [-0.459, 2.943, -13.07], [-5.756, 2.946, -13.07], [-3.107, 2.031, -12.802], [-9.321, 4.983, -11.297], [-9.319, 3.082, -11.26], [-0.083, 5.005, -11.205], [-6.134, 5.007, -11.206], [-3.107, 4.919, -11.195], [-0.036, 3.12, -11.157], [-6.179, 3.121, -11.157], [-3.107, 3.059, -11.153], [-10.892, 0.607, -10.408], [-7.749, 0.607, -10.408], [-10.872, 2.498, -10.378], [-7.765, 2.498, -10.378], [-1.594, 0.598, -10.247], [-4.621, 0.598, -10.249], [-1.55, 2.483, -10.239], [-4.664, 2.483, -10.24], [-10.873, 4.983, -8.559], [-7.764, 4.984, -8.559], [-10.871, 3.081, -8.573], [-7.766, 3.082, -8.573], [-1.561, 4.975, -8.454], [-4.652, 4.975, -8.455], [-4.655, 3.084, -8.481], [-1.558, 3.083, -8.48], [-9.319, 0.598, -7.668], [-12.407, 0.599, -7.632], [-6.231, 0.599, -7.632], [-9.318, 2.502, -7.651], [-12.406, 2.498, -7.618], [-6.232, 2.498, -7.618], [-3.107, 0.599, -7.582], [-3.107, 2.49, -7.579], [-6.217, 0.014, -5.823], [-6.216, 3.089, -5.834], [-3.106, 0.008, -5.797], [-3.106, 3.09, -5.81], [0.006, 0.014, -5.823], [0.004, 3.089, -5.834], [-9.318, 0.017, -5.843], [-9.318, 3.086, -5.854], [-7.765, 2.501, -4.931], [-7.765, 0.602, -4.931], [-4.659, 2.501, -4.931], [-4.659, 0.602, -4.931], [-1.553, 2.501, -4.931], [-1.553, 0.602, -4.931], [-10.871, 2.501, -4.931], [-10.871, 0.602, -4.931], [-4.659, 0.014, -3.138], [-4.659, 3.089, -3.138], [-1.553, 0.014, -3.138], [-1.553, 3.089, -3.138], [-10.871, 0.014, -3.138], [-10.871, 3.089, -3.138], [-7.765, 0.014, -3.138], [-7.765, 3.089, -3.138], [-6.212, 2.501, -2.242], [-6.212, 0.602, -2.242], [-3.106, 2.501, -2.242], [-3.106, 0.602, -2.242], [0.0, 2.501, -2.242], [0.0, 0.602, -2.242], [-9.318, 2.501, -2.242], [-9.318, 0.602, -2.242], [-3.106, 0.014, -0.448], [-3.106, 3.089, -0.448], [0.0, 0.014, -0.448], [0.0, 3.089, -0.448], [-9.318, 0.014, -0.448], [-9.318, 3.089, -0.448], [-6.212, 0.014, -0.448], [-6.212, 3.089, -0.448], [-4.659, 2.501, 0.448], [-4.659, 0.602, 0.448], [-1.553, 2.501, 0.448], [-1.553, 0.602, 0.448], [-10.871, 2.501, 0.448], [-10.871, 0.602, 0.448], [-7.765, 2.501, 0.448], [-7.765, 0.602, 0.448], [-1.553, 0.014, 2.242], [-1.553, 3.089, 2.242], [-10.871, 0.014, 2.242], [-10.871, 3.089, 2.242], [-7.765, 0.014, 2.242], [-7.765, 3.089, 2.242], [-4.659, 0.014, 2.242], [-4.659, 3.089, 2.242], [-3.106, 2.501, 3.138], [-3.106, 0.602, 3.138], [0.0, 2.501, 3.138], [0.0, 0.602, 3.138], [-9.318, 2.501, 3.138], [-9.318, 0.602, 3.138], [-6.212, 2.501, 3.138], [-6.212, 0.602, 3.138], [0.0, 0.014, 4.931], [0.0, 3.089, 4.931], [-9.318, 0.014, 4.931], [-9.318, 3.089, 4.931], [-6.212, 0.014, 4.931], [-6.212, 3.089, 4.931], [-3.106, 0.014, 4.931], [-3.106, 3.089, 4.931], [-1.558, 2.501, 5.822], [-1.559, 0.603, 5.832], [-10.87, 2.495, 5.796], [-10.871, 0.604, 5.807], [-7.759, 2.502, 5.823], [-7.76, 0.603, 5.834], [-4.659, 2.506, 5.845], [-4.66, 0.6, 5.858], [-10.869, 4.978, 7.575], [-1.574, 4.986, 7.615], [-7.743, 4.988, 7.617], [-10.869, 3.088, 7.58], [-4.659, 4.994, 7.657], [-1.572, 3.088, 7.631], [-7.744, 3.089, 7.632], [-4.659, 3.09, 7.674], [0.002, 0.599, 8.468], [-9.318, 0.599, 8.472], [-12.415, 2.488, 8.45], [-9.324, 2.489, 8.453], [-3.106, 0.6, 8.58], [-6.212, 0.6, 8.584], [-3.102, 2.502, 8.561], [-6.214, 2.503, 8.564], [-12.416, 4.967, 10.224], [-9.321, 4.97, 10.23], [-12.385, 3.085, 10.24], [-9.353, 3.087, 10.243], [-3.101, 4.991, 10.383], [-6.214, 4.996, 10.389], [-3.079, 3.095, 10.417], [-6.235, 3.1, 10.42], [-10.871, 0.575, 11.114], [-1.504, 0.623, 11.165], [-7.814, 0.63, 11.175], [-10.87, 2.451, 11.201], [-1.458, 2.512, 11.203], [-7.856, 2.518, 11.206], [-4.655, 0.614, 11.282], [-4.656, 2.515, 11.307], [-10.871, 4.685, 12.864], [-1.066, 0.359, 13.056], [-8.248, 0.382, 13.075], [-4.64, 0.213, 13.235], [-0.24, 2.865, 13.468], [-9.064, 2.887, 13.471], [-4.636, 2.736, 13.79], [-6.853, 3.556, 14.534], [-2.426, 3.558, 14.584], [-10.836, 1.149, 14.899], [-2.606, 1.034, 14.901], [-6.666, 1.028, 14.907], [-10.893, 3.705, 15.318], [-0.504, 1.76, 16.112], [-8.754, 1.812, 16.108], [-4.636, 1.831, 16.244], [-10.831, 0.03, 17.621], [-2.577, -0.026, 17.308], [-6.698, -0.03, 17.303], [-10.835, 2.559, 17.578], [-2.54, 2.534, 17.472], [-6.722, 2.529, 17.487], [-0.508, 0.977, 18.778], [-4.628, 0.956, 18.776], [-8.749, 0.974, 18.795], [-0.569, 3.534, 18.833], [-4.634, 3.516, 18.815], [-8.689, 3.532, 18.85], [-2.582, 1.722, 20.057], [-6.674, 1.713, 20.067], [-10.841, 1.852, 20.084], [-0.496, -0.002, 21.289], [-4.628, -0.049, 21.359], [-8.769, -0.004, 21.302], [-0.552, 2.56, 21.332], [-4.626, 2.509, 21.35], [-8.708, 2.558, 21.344], [-2.553, 0.957, 22.676], [-6.7, 0.958, 22.677], [-10.845, 0.976, 22.483], [-2.537, 3.517, 22.796], [-6.722, 3.519, 22.797], [-10.85, 3.546, 22.694], [-4.628, 1.817, 23.904], [-8.729, 1.66, 23.98], [-0.528, 1.648, 23.985]]}, "structure_relaxed_in_r2scan": {"lattice_angstrom": [[0.0, 4.974, 0.0], [-12.424, 0.0, 0.0], [4.683, 0.438, 40.18]], "species": ["Pt", "Pt", "Pt", "Ga", "Ga", "Ga", "Pt", "Pt", "Pt", "Ga", "Ga", "Ga", "Ga", "Al", "N", "Al", "Al", "Al", "N", "N", "N", "N", "N", "Al", "Al", "N", "N", "Al", "Al", "Al", "Al", "N", "N", "Al", "Al", "N", "N", "N", "N", "N", "Al", "Al", "Al", "N", "Al", "Al", "N", "Al", "N", "Al", "N", "Al", "N", "Al", "N", "Al", "N", "Al", "N", "Al", "N", "Al", "N", "Al", "N", "Al", "N", "Al", "N", "Al", "N", "Al", "N", "Al", "N", "Al", "N", "Al", "N", "Al", "N", "Al", "N", "Al", "N", "Al", "N", "Al", "N", "Al", "N", "Al", "N", "Al", "N", "Al", "N", "Al", "N", "Al", "N", "Al", "N", "Al", "N", "Al", "N", "Al", "N", "Al", "N", "Al", "N", "Al", "N", "Al", "N", "Al", "N", "Al", "N", "Al", "N", "Al", "N", "Al", "Al", "Al", "N", "Al", "N", "N", "N", "N", "N", "Al", "Al", "N", "N", "Al", "Al", "Al", "Al", "N", "N", "Al", "Al", "N", "N", "N", "N", "N", "Al", "Al", "Al", "N", "Al", "Ga", "Ga", "Ga", "Ga", "Pt", "Pt", "Pt", "Ga", "Ga", "Pt", "Pt", "Pt", "Ga", "Ga", "Ga", "Ga", "Ga", "Ga", "Ga", "Pt", "Pt", "Pt", "Pt", "Pt", "Pt", "Ga", "Ga", "Ga", "Ga", "Ga", "Ga", "Ga", "Ga", "Ga", "Pt", "Pt", "Pt", "Pt", "Pt", "Pt", "Ga", "Ga", "Ga", "Ga", "Ga", "Ga"], "cartesian_positions_angstrom": [[-3.105, 1.992, -15.264], [-7.334, 2.124, -14.848], [-11.301, 2.124, -14.847], [-7.106, 4.554, -14.753], [-11.529, 4.554, -14.754], [-3.106, 4.371, -14.72], [-9.318, 0.376, -13.791], [-1.142, 0.512, -13.499], [-5.07, 0.511, -13.498], [-9.318, 2.897, -13.249], [-0.479, 2.969, -13.069], [-5.734, 2.968, -13.069], [-3.106, 2.106, -12.821], [-9.318, 4.981, -11.308], [-9.318, 3.086, -11.256], [-0.1, 5.021, -11.216], [-6.112, 5.021, -11.216], [-3.106, 4.961, -11.199], [-0.034, 3.141, -11.146], [-6.178, 3.141, -11.147], [-3.106, 3.094, -11.13], [-10.889, 0.613, -10.41], [-7.747, 0.613, -10.41], [-10.878, 2.506, -10.388], [-7.758, 2.506, -10.387], [-1.591, 0.62, -10.224], [-4.621, 0.62, -10.224], [-1.552, 2.502, -10.247], [-4.66, 2.502, -10.248], [-10.874, 4.99, -8.58], [-7.762, 4.99, -8.58], [-10.869, 3.088, -8.566], [-7.767, 3.088, -8.566], [-1.56, 4.986, -8.464], [-4.652, 4.986, -8.464], [-4.656, 3.095, -8.467], [-1.556, 3.095, -8.467], [-9.318, 0.602, -7.669], [-12.401, 0.604, -7.626], [-6.234, 0.604, -7.626], [-9.318, 2.506, -7.66], [-12.405, 2.504, -7.626], [-6.231, 2.504, -7.626], [-3.106, 0.606, -7.573], [-3.106, 2.497, -7.586], [-6.219, 0.015, -5.832], [-6.217, 3.089, -5.827], [-3.106, 0.01, -5.804], [-3.106, 3.092, -5.802], [0.007, 0.015, -5.832], [0.005, 3.089, -5.827], [-9.318, 0.018, -5.856], [-9.318, 3.086, -5.848], [-7.765, 2.501, -4.931], [-7.765, 0.602, -4.931], [-4.659, 2.501, -4.931], [-4.659, 0.602, -4.931], [-1.553, 2.501, -4.931], [-1.553, 0.602, -4.931], [-10.871, 2.501, -4.931], [-10.871, 0.602, -4.931], [-4.659, 0.014, -3.138], [-4.659, 3.089, -3.138], [-1.553, 0.014, -3.138], [-1.553, 3.089, -3.138], [-10.871, 0.014, -3.138], [-10.871, 3.089, -3.138], [-7.765, 0.014, -3.138], [-7.765, 3.089, -3.138], [-6.212, 2.501, -2.242], [-6.212, 0.602, -2.242], [-3.106, 2.501, -2.242], [-3.106, 0.602, -2.242], [0.0, 2.501, -2.242], [0.0, 0.602, -2.242], [-9.318, 2.501, -2.242], [-9.318, 0.602, -2.242], [-3.106, 0.014, -0.448], [-3.106, 3.089, -0.448], [0.0, 0.014, -0.448], [0.0, 3.089, -0.448], [-9.318, 0.014, -0.448], [-9.318, 3.089, -0.448], [-6.212, 0.014, -0.448], [-6.212, 3.089, -0.448], [-4.659, 2.501, 0.448], [-4.659, 0.602, 0.448], [-1.553, 2.501, 0.448], [-1.553, 0.602, 0.448], [-10.871, 2.501, 0.448], [-10.871, 0.602, 0.448], [-7.765, 2.501, 0.448], [-7.765, 0.602, 0.448], [-1.553, 0.014, 2.242], [-1.553, 3.089, 2.242], [-10.871, 0.014, 2.242], [-10.871, 3.089, 2.242], [-7.765, 0.014, 2.242], [-7.765, 3.089, 2.242], [-4.659, 0.014, 2.242], [-4.659, 3.089, 2.242], [-3.106, 2.501, 3.138], [-3.106, 0.602, 3.138], [0.0, 2.501, 3.138], [0.0, 0.602, 3.138], [-9.318, 2.501, 3.138], [-9.318, 0.602, 3.138], [-6.212, 2.501, 3.138], [-6.212, 0.602, 3.138], [0.0, 0.014, 4.931], [0.0, 3.089, 4.931], [-9.318, 0.014, 4.931], [-9.318, 3.089, 4.931], [-6.212, 0.014, 4.931], [-6.212, 3.089, 4.931], [-3.106, 0.014, 4.931], [-3.106, 3.089, 4.931], [-1.56, 2.504, 5.829], [-1.559, 0.606, 5.825], [-10.871, 2.499, 5.801], [-10.87, 0.609, 5.8], [-7.757, 2.505, 5.829], [-7.758, 0.606, 5.826], [-4.659, 2.509, 5.856], [-4.659, 0.603, 5.854], [-10.87, 4.992, 7.58], [-1.576, 5.0, 7.621], [-7.74, 5.0, 7.621], [-10.87, 3.1, 7.571], [-4.658, 5.006, 7.667], [-1.578, 3.1, 7.622], [-7.738, 3.101, 7.622], [-4.658, 3.101, 7.671], [-0.001, 0.62, 8.451], [-9.315, 0.62, 8.452], [-12.419, 2.508, 8.455], [-9.32, 2.509, 8.455], [-3.104, 0.617, 8.575], [-6.211, 0.618, 8.576], [-3.102, 2.52, 8.581], [-6.212, 2.521, 8.581], [-12.42, 5.002, 10.226], [-9.317, 5.004, 10.228], [-12.392, 3.121, 10.215], [-9.346, 3.122, 10.214], [-3.098, 5.023, 10.398], [-6.216, 5.025, 10.401], [-3.083, 3.124, 10.412], [-6.229, 3.126, 10.412], [-10.869, 0.624, 11.073], [-1.499, 0.666, 11.164], [-7.815, 0.67, 11.167], [-10.869, 2.495, 11.176], [-1.456, 2.549, 11.209], [-7.857, 2.552, 11.205], [-4.656, 0.637, 11.275], [-4.656, 2.532, 11.326], [-10.872, 4.729, 12.833], [-1.042, 0.387, 13.071], [-8.274, 0.405, 13.079], [-4.645, 0.191, 13.256], [-0.189, 2.923, 13.401], [-9.115, 2.935, 13.396], [-4.642, 2.72, 13.802], [-6.89, 3.503, 14.428], [-2.398, 3.502, 14.487], [-10.846, 1.172, 14.848], [-2.607, 0.982, 14.893], [-6.686, 0.981, 14.898], [-10.854, 3.717, 15.378], [-0.499, 1.546, 16.206], [-8.776, 1.55, 16.224], [-4.645, 1.737, 16.266], [-10.85, -0.096, 17.855], [-2.604, -0.108, 17.342], [-6.672, -0.12, 17.327], [-10.852, 2.457, 17.528], [-2.549, 2.447, 17.46], [-6.724, 2.435, 17.488], [-0.516, 0.896, 18.88], [-4.632, 0.869, 18.8], [-8.766, 0.894, 18.89], [-0.634, 3.445, 18.84], [-4.636, 3.428, 18.859], [-8.643, 3.445, 18.849], [-2.602, 1.634, 20.114], [-6.671, 1.631, 20.115], [-10.85, 1.844, 20.088], [-0.514, -0.041, 21.367], [-4.634, -0.093, 21.414], [-8.763, -0.044, 21.374], [-0.563, 2.517, 21.358], [-4.636, 2.458, 21.385], [-8.711, 2.514, 21.366], [-2.574, 0.908, 22.807], [-6.697, 0.908, 22.802], [-10.852, 0.961, 22.477], [-2.524, 3.473, 22.778], [-6.745, 3.473, 22.779], [-10.851, 3.532, 22.665], [-4.636, 1.889, 23.92], [-8.728, 1.677, 24.023], [-0.541, 1.671, 24.024]]}}], "notes_on_the_results": {"notes": ["the search could add or remove atoms at the chemical potentials given, as if from a reservoir, and the interface energy includes what that gained; had the two crystals been their only source, with pure elements left over, the same cells would give 1.60 J/m², or less if those elements reacted in turn"]}, "run_times": ["structure search with the learned potential PET-MAD (203 atoms): 763 s on 16 vCPUs (AMD EPYC).", "r²SCAN relaxation in our DFT code (203 atoms): 590 s on 16 vCPUs (Intel Xeon).", "r²SCAN single point in our DFT code (203 atoms): 3,064 s on 16 vCPUs (Intel Xeon)."]}